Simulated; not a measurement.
{"formula": "Y3Ni3Ga8", "space_group": "Cm", "property": "Bader charges", "method": {"name": "r²SCAN, with Bader's analysis of the density", "program": "our DFT code", "known_error": "In our tests on over 100 crystals, our DFT code's and VASP's mean charges of an element differed by 0.01 e in the median, and by about 0.3 e at most, in perchlorates, where our DFT code's match a calculation with all the electrons."}, "notes": ["Sites are numbered by element in the order of the structure's list, and are given only where an element's atoms differ by 0.05 e or more.", "A Bader charge is not an oxidation state: in a salt it's usually smaller, and in an alloy it also counts how the atoms share the space.", "Our own script averages the atoms' charges, and gives any maximum of the density on a bond between two like atoms of a non-metal or metalloid to those atoms.", "Electrons between the atoms, as in an electride, count as an atom's unless the density has a maximum there."], "values": {"mean_charges_e": {"Y": 1.66, "Ni": -0.82, "Ga": -0.31}, "charges_of_unlike_sites_e": {"Y1": 1.65, "Y2": 1.73, "Y3": 1.59, "Ga1": -0.21, "Ga2": -0.29, "Ga3": -0.51, "Ga4": -0.33, "Ga5": -0.19, "Ga6": -0.29, "Ga7": -0.18, "Ga8": -0.51}, "mean_basin_volumes_Å3": {"Y": 15.3, "Ni": 16.4, "Ga": 18.2}}, "structure": {"cell": {"a": 15.442, "b": 4.109, "c": 9.492, "beta": 127}, "sites": [["Y", "2a", 0, 0, 0], ["Y", "2a", 0.2981, 0, 0.2878], ["Y", "2a", 0.6245, 0, 0.6209], ["Ni", "2a", 0.6452, 0, 0.0092], ["Ni", "2a", 0.6514, 0, 0.2783], ["Ni", "2a", 0.968, 0, 0.3182], ["Ga", "2a", 0.1518, 0, 0.4117], ["Ga", "2a", 0.1513, 0, 0.8841], ["Ga", "2a", 0.3084, 0, 0.8062], ["Ga", "2a", 0.4646, 0, 0.732], ["Ga", "2a", 0.468, 0, 0.1987], ["Ga", "2a", 0.8061, 0, 0.5803], ["Ga", "2a", 0.8066, 0, 0.0298], ["Ga", "2a", 0.9651, 0, 0.5592]], "relaxed_in": "r²SCAN", "starting_structure": "a calculated one from the Materials Project"}, "ground_state": {"method": "r²SCAN", "program": "our DFT code", "energy_above_hull_meV_per_atom": 62, "magnetic_order": "none"}, "run_times": {"this_property": ["Our DFT code, r²SCAN single point with Bader charges (14 atoms, 384 k-points): 59 s on 16 vCPUs (AMD EPYC)."]}}